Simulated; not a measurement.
{"series": "A free film of polar orthorhombic (Pca2₁) Hf0.5Zr0.5O2 with (100) faces, 6 layers of cations thick, at its crystal's own lattice, with n × (NH3 taken up) on each face of the cell", "what_changes": "the number n", "about": "These values are gathered from the members' own records, and the series may have further members that aren't given here. A pair of members is compared in the methods that have both. The methods disagree on it if two put it in opposite orders, each by more than any stated margin, and it's otherwise too close to tell if one is within that margin. Signs are counted likewise. A percentage is null where the mean size is within the margin. Agreement between methods doesn't show that they're right.", "quantities": [{"quantity": "the mean surface energy of its two faces, against free NH3 at 0 K, in J/m²", "methods_and_checks": ["Single points, in VASP unless another code is named, on r²SCAN+rVV10 structures that the learned potential PET-MAD searched, at 0 K with static nuclei. One-shot HSE06 is HSE06's energy and levels on r²SCAN+rVV10's orbitals, without self-consistency. r²SCAN+rVV10's adsorption energies of water, with no vibrations, against 10 heats measured on oxides' powders: 39% off on average (our mark is 25%), and 10 are too large in size; the changes between them are 59% off (mark 50%), and 26 of 33 go the right way. This missed our marks. r²SCAN+rVV10's adsorption energies of water and ammonia, with no vibrations, against 6 from thermal desorption off single faces of TiO2 and MgO: 24% off on average (our mark is 25%), and 5 are too large in size; the changes between them are 40% off (mark 50%), and 6 of 6 go the right way. This met our marks. r²SCAN+rVV10's surface energies with water, against 7 measured on powders: 62% off on average (our mark is 25%), and 0 are too large in size; the changes between them are 92% off (mark 50%), and 13 of 17 go the right way. This missed our marks. A search with twice the effort, from another seed, found a lower form, by over 0.02 J/m², in 3 of 34 films with an ending or moved ions that keep their phase. The largest gain was 0.09 J/m², or 8% of their mean surface energy. The records give the forms so found, but a film with no such start may have missed as much."], "members": [{"member": "n = 1", "note": "A film that we count as having left this phase is 0.07 J/m² lower in r²SCAN+rVV10. The bare film that its change counts from is only metastable, 0.04 J/m² over one that has left the phase, in r²SCAN+rVV10.", "r²SCAN+rVV10": 1.022, "r²SCAN": 0.891, "PBEsol": 0.758, "LDA": 0.696, "one-shot HSE06": 0.848, "HSE06": 0.843}, {"member": "n = 2", "note": "The first empty level of the film lies so near the vacuum's that it may be a state of the vacuum. The bare film that its change counts from is only metastable, 0.04 J/m² over one that has left the phase, in r²SCAN+rVV10.", "r²SCAN+rVV10": 0.573, "r²SCAN": 0.527, "PBEsol": 0.444, "LDA": 0.229, "one-shot HSE06": 0.6, "HSE06": 0.594}], "agreement": {"margin": 0.02, "all methods": {"on_each_member's_sign": {"agree": 2, "disagree": 0}, "on_each_pair's_order": {"agree": 1, "disagree": 0}}, "r²SCAN against r²SCAN+rVV10": {"on_each_member's_sign": {"agree": 2, "disagree": 0}, "on_each_pair's_order": {"agree": 1, "disagree": 0}, "mean_difference": -0.0885, "mean_absolute_difference_as_percent_of_the_mean_size": 11.1, "mean_absolute_difference_in_changes_between_members_as_percent_of_their_mean_size": 18.9}, "PBEsol against r²SCAN+rVV10": {"on_each_member's_sign": {"agree": 2, "disagree": 0}, "on_each_pair's_order": {"agree": 1, "disagree": 0}, "mean_difference": -0.196, "mean_absolute_difference_as_percent_of_the_mean_size": 24.6, "mean_absolute_difference_in_changes_between_members_as_percent_of_their_mean_size": 30.1}, "LDA against r²SCAN+rVV10": {"on_each_member's_sign": {"agree": 2, "disagree": 0}, "on_each_pair's_order": {"agree": 1, "disagree": 0}, "mean_difference": -0.335, "mean_absolute_difference_as_percent_of_the_mean_size": 42.0, "mean_absolute_difference_in_changes_between_members_as_percent_of_their_mean_size": 4.0}, "one-shot HSE06 against r²SCAN+rVV10": {"on_each_member's_sign": {"agree": 2, "disagree": 0}, "on_each_pair's_order": {"agree": 1, "disagree": 0}, "mean_difference": -0.0735, "mean_absolute_difference_as_percent_of_the_mean_size": 12.6, "mean_absolute_difference_in_changes_between_members_as_percent_of_their_mean_size": 44.8}, "HSE06 against r²SCAN+rVV10": {"on_each_member's_sign": {"agree": 2, "disagree": 0}, "on_each_pair's_order": {"agree": 1, "disagree": 0}, "mean_difference": -0.079, "mean_absolute_difference_as_percent_of_the_mean_size": 12.5, "mean_absolute_difference_in_changes_between_members_as_percent_of_their_mean_size": 44.5}}}, {"quantity": "the film's energy over the compound's usual crystal, against free NH3 at 0 K, in meV per cation", "methods_and_checks": ["Single points, in VASP unless another code is named, on r²SCAN+rVV10 structures that the learned potential PET-MAD searched, at 0 K with static nuclei. One-shot HSE06 is HSE06's energy and levels on r²SCAN+rVV10's orbitals, without self-consistency. r²SCAN+rVV10's adsorption energies of water, with no vibrations, against 10 heats measured on oxides' powders: 39% off on average (our mark is 25%), and 10 are too large in size; the changes between them are 59% off (mark 50%), and 26 of 33 go the right way. This missed our marks. r²SCAN+rVV10's adsorption energies of water and ammonia, with no vibrations, against 6 from thermal desorption off single faces of TiO2 and MgO: 24% off on average (our mark is 25%), and 5 are too large in size; the changes between them are 40% off (mark 50%), and 6 of 6 go the right way. This met our marks. r²SCAN+rVV10's surface energies with water, against 7 measured on powders: 62% off on average (our mark is 25%), and 0 are too large in size; the changes between them are 92% off (mark 50%), and 13 of 17 go the right way. This missed our marks. A search with twice the effort, from another seed, found a lower form, by over 0.02 J/m², in 3 of 34 films with an ending or moved ions that keep their phase. The largest gain was 0.09 J/m², or 8% of their mean surface energy. The records give the forms so found, but a film with no such start may have missed as much."], "members": [{"member": "n = 1", "note": "A film that we count as having left this phase is 0.07 J/m² lower in r²SCAN+rVV10. The bare film that its change counts from is only metastable, 0.04 J/m² over one that has left the phase, in r²SCAN+rVV10.", "r²SCAN+rVV10": 309.8, "r²SCAN": 290.9, "PBEsol": 256.4, "LDA": 227.9, "one-shot HSE06": 291.0, "HSE06": 290.1}, {"member": "n = 2", "note": "The first empty level of the film lies so near the vacuum's that it may be a state of the vacuum. The bare film that its change counts from is only metastable, 0.04 J/m² over one that has left the phase, in r²SCAN+rVV10.", "r²SCAN+rVV10": 190.7, "r²SCAN": 194.5, "PBEsol": 172.9, "LDA": 104.0, "one-shot HSE06": 225.2, "HSE06": 224.0}], "agreement": {"margin": 3.0, "all methods": {"on_each_member's_sign": {"agree": 2, "disagree": 0}, "on_each_pair's_order": {"agree": 1, "disagree": 0}}, "r²SCAN against r²SCAN+rVV10": {"on_each_member's_sign": {"agree": 2, "disagree": 0}, "on_each_pair's_order": {"agree": 1, "disagree": 0}, "mean_difference": -7.55, "mean_absolute_difference_as_percent_of_the_mean_size": 4.5, "mean_absolute_difference_in_changes_between_members_as_percent_of_their_mean_size": 19.1}, "PBEsol against r²SCAN+rVV10": {"on_each_member's_sign": {"agree": 2, "disagree": 0}, "on_each_pair's_order": {"agree": 1, "disagree": 0}, "mean_difference": -35.6, "mean_absolute_difference_as_percent_of_the_mean_size": 14.2, "mean_absolute_difference_in_changes_between_members_as_percent_of_their_mean_size": 29.9}, "LDA against r²SCAN+rVV10": {"on_each_member's_sign": {"agree": 2, "disagree": 0}, "on_each_pair's_order": {"agree": 1, "disagree": 0}, "mean_difference": -84.3, "mean_absolute_difference_as_percent_of_the_mean_size": 33.7, "mean_absolute_difference_in_changes_between_members_as_percent_of_their_mean_size": 4.0}, "one-shot HSE06 against r²SCAN+rVV10": {"on_each_member's_sign": {"agree": 2, "disagree": 0}, "on_each_pair's_order": {"agree": 1, "disagree": 0}, "mean_difference": 7.85, "mean_absolute_difference_as_percent_of_the_mean_size": 10.6, "mean_absolute_difference_in_changes_between_members_as_percent_of_their_mean_size": 44.8}, "HSE06 against r²SCAN+rVV10": {"on_each_member's_sign": {"agree": 2, "disagree": 0}, "on_each_pair's_order": {"agree": 1, "disagree": 0}, "mean_difference": 6.8, "mean_absolute_difference_as_percent_of_the_mean_size": 10.6, "mean_absolute_difference_in_changes_between_members_as_percent_of_their_mean_size": 44.5}}}, {"quantity": "the film's gap, in eV", "methods_and_checks": ["Single points, in VASP unless another code is named, on r²SCAN+rVV10 structures that the learned potential PET-MAD searched, at 0 K with static nuclei. One-shot HSE06 is HSE06's energy and levels on r²SCAN+rVV10's orbitals, without self-consistency. The crystals' ionisation energies in HSE06, one-shot or self-consistent, against 9 from photoemission on oxides and GaN: 7% off on average (our mark is 10%), and 3 are too large in size; the changes between them are 71% off (mark 50%), and 24 of 27 go the right way. This missed our marks. A search with twice the effort, from another seed, found a lower form, by over 0.02 J/m², in 3 of 34 films with an ending or moved ions that keep their phase. The largest gain was 0.09 J/m², or 8% of their mean surface energy. The records give the forms so found, but a film with no such start may have missed as much. With hydrogen on the faces, the levels depend on which of several nearly tied arrangements is lowest. In 33 of our first 94 watered films with several forms, those within 0.1 eV of each other differed by over 0.5 eV in the vacuum's step, and by up to 1.9 eV, or 30% of an ionisation energy. One-shot gaps are wider than self-consistent ones by 10% in TiO2, 32% in CeO2, and within 5% of them in our other compounds that had both."], "members": [{"member": "n = 1", "note": "A film that we count as having left this phase is 0.07 J/m² lower in r²SCAN+rVV10. The bare film that its change counts from is only metastable, 0.04 J/m² over one that has left the phase, in r²SCAN+rVV10.", "r²SCAN+rVV10": 3.74, "one-shot HSE06": 4.89, "HSE06": 4.8}, {"member": "n = 2", "note": "The first empty level of the film lies so near the vacuum's that it may be a state of the vacuum. The bare film that its change counts from is only metastable, 0.04 J/m² over one that has left the phase, in r²SCAN+rVV10.", "r²SCAN+rVV10": 3.71, "one-shot HSE06": 4.35, "HSE06": 4.25}], "agreement": {"margin": 0.05, "all methods": {"on_each_member's_sign": {"agree": 2, "disagree": 0}, "on_each_pair's_order": {"agree": 0, "disagree": 0, "too_close_to_tell": 1}}, "one-shot HSE06 against r²SCAN+rVV10": {"on_each_member's_sign": {"agree": 2, "disagree": 0}, "on_each_pair's_order": {"agree": 0, "disagree": 0, "too_close_to_tell": 1}, "mean_difference": 0.895, "mean_absolute_difference_as_percent_of_the_mean_size": 24.0, "mean_absolute_difference_in_changes_between_members_as_percent_of_their_mean_size": null}, "HSE06 against r²SCAN+rVV10": {"on_each_member's_sign": {"agree": 2, "disagree": 0}, "on_each_pair's_order": {"agree": 0, "disagree": 0, "too_close_to_tell": 1}, "mean_difference": 0.8, "mean_absolute_difference_as_percent_of_the_mean_size": 21.5, "mean_absolute_difference_in_changes_between_members_as_percent_of_their_mean_size": null}}}, {"quantity": "the crystal's ionisation energy through the film's faces, as their mean, in eV", "methods_and_checks": ["Single points, in VASP unless another code is named, on r²SCAN+rVV10 structures that the learned potential PET-MAD searched, at 0 K with static nuclei. One-shot HSE06 is HSE06's energy and levels on r²SCAN+rVV10's orbitals, without self-consistency. The crystals' ionisation energies in HSE06, one-shot or self-consistent, against 9 from photoemission on oxides and GaN: 7% off on average (our mark is 10%), and 3 are too large in size; the changes between them are 71% off (mark 50%), and 24 of 27 go the right way. This missed our marks. A search with twice the effort, from another seed, found a lower form, by over 0.02 J/m², in 3 of 34 films with an ending or moved ions that keep their phase. The largest gain was 0.09 J/m², or 8% of their mean surface energy. The records give the forms so found, but a film with no such start may have missed as much. With hydrogen on the faces, the levels depend on which of several nearly tied arrangements is lowest. In 33 of our first 94 watered films with several forms, those within 0.1 eV of each other differed by over 0.5 eV in the vacuum's step, and by up to 1.9 eV, or 30% of an ionisation energy. One-shot gaps are wider than self-consistent ones by 10% in TiO2, 32% in CeO2, and within 5% of them in our other compounds that had both."], "members": [{"member": "n = 1", "note": "A film that we count as having left this phase is 0.07 J/m² lower in r²SCAN+rVV10. The bare film that its change counts from is only metastable, 0.04 J/m² over one that has left the phase, in r²SCAN+rVV10.", "r²SCAN+rVV10": 6.7, "one-shot HSE06": 7.45, "HSE06": 7.44}, {"member": "n = 2", "note": "The first empty level of the film lies so near the vacuum's that it may be a state of the vacuum. The bare film that its change counts from is only metastable, 0.04 J/m² over one that has left the phase, in r²SCAN+rVV10.", "r²SCAN+rVV10": 4.3, "one-shot HSE06": 5.05, "HSE06": 4.97}], "agreement": {"margin": 0.05, "all methods": {"on_each_member's_sign": {"agree": 2, "disagree": 0}, "on_each_pair's_order": {"agree": 1, "disagree": 0}}, "one-shot HSE06 against r²SCAN+rVV10": {"on_each_member's_sign": {"agree": 2, "disagree": 0}, "on_each_pair's_order": {"agree": 1, "disagree": 0}, "mean_difference": 0.75, "mean_absolute_difference_as_percent_of_the_mean_size": 13.6, "mean_absolute_difference_in_changes_between_members_as_percent_of_their_mean_size": 0.0}, "HSE06 against r²SCAN+rVV10": {"on_each_member's_sign": {"agree": 2, "disagree": 0}, "on_each_pair's_order": {"agree": 1, "disagree": 0}, "mean_difference": 0.705, "mean_absolute_difference_as_percent_of_the_mean_size": 12.8, "mean_absolute_difference_in_changes_between_members_as_percent_of_their_mean_size": 2.9}}}, {"quantity": "the energy of the change from the bare film, against free NH3 at 0 K, in eV for each (NH3 taken up)", "methods_and_checks": ["Single points, in VASP unless another code is named, on r²SCAN+rVV10 structures that the learned potential PET-MAD searched, at 0 K with static nuclei. One-shot HSE06 is HSE06's energy and levels on r²SCAN+rVV10's orbitals, without self-consistency. r²SCAN+rVV10's adsorption energies of water, with no vibrations, against 10 heats measured on oxides' powders: 39% off on average (our mark is 25%), and 10 are too large in size; the changes between them are 59% off (mark 50%), and 26 of 33 go the right way. This missed our marks. r²SCAN+rVV10's adsorption energies of water and ammonia, with no vibrations, against 6 from thermal desorption off single faces of TiO2 and MgO: 24% off on average (our mark is 25%), and 5 are too large in size; the changes between them are 40% off (mark 50%), and 6 of 6 go the right way. This met our marks. r²SCAN+rVV10's surface energies with water, against 7 measured on powders: 62% off on average (our mark is 25%), and 0 are too large in size; the changes between them are 92% off (mark 50%), and 13 of 17 go the right way. This missed our marks. A search with twice the effort, from another seed, found a lower form, by over 0.02 J/m², in 3 of 34 films with an ending or moved ions that keep their phase. The largest gain was 0.09 J/m², or 8% of their mean surface energy. The records give the forms so found, but a film with no such start may have missed as much."], "members": [{"member": "n = 1", "note": "A film that we count as having left this phase is 0.07 J/m² lower in r²SCAN+rVV10. The bare film that its change counts from is only metastable, 0.04 J/m² over one that has left the phase, in r²SCAN+rVV10.", "r²SCAN+rVV10": -1.356, "r²SCAN": -1.132, "PBEsol": -1.25, "LDA": -1.793, "one-shot HSE06": -0.961, "HSE06": -0.964}, {"member": "n = 2", "note": "The first empty level of the film lies so near the vacuum's that it may be a state of the vacuum. The bare film that its change counts from is only metastable, 0.04 J/m² over one that has left the phase, in r²SCAN+rVV10.", "r²SCAN+rVV10": -1.035, "r²SCAN": -0.855, "PBEsol": -0.876, "LDA": -1.268, "one-shot HSE06": -0.678, "HSE06": -0.68}], "agreement": {"margin": 0.03, "all methods": {"on_each_member's_sign": {"agree": 2, "disagree": 0}, "on_each_pair's_order": {"agree": 1, "disagree": 0}}, "r²SCAN against r²SCAN+rVV10": {"on_each_member's_sign": {"agree": 2, "disagree": 0}, "on_each_pair's_order": {"agree": 1, "disagree": 0}, "mean_difference": 0.202, "mean_absolute_difference_as_percent_of_the_mean_size": 16.9, "mean_absolute_difference_in_changes_between_members_as_percent_of_their_mean_size": 13.7}, "PBEsol against r²SCAN+rVV10": {"on_each_member's_sign": {"agree": 2, "disagree": 0}, "on_each_pair's_order": {"agree": 1, "disagree": 0}, "mean_difference": 0.133, "mean_absolute_difference_as_percent_of_the_mean_size": 11.1, "mean_absolute_difference_in_changes_between_members_as_percent_of_their_mean_size": 16.5}, "LDA against r²SCAN+rVV10": {"on_each_member's_sign": {"agree": 2, "disagree": 0}, "on_each_pair's_order": {"agree": 1, "disagree": 0}, "mean_difference": -0.335, "mean_absolute_difference_as_percent_of_the_mean_size": 28.0, "mean_absolute_difference_in_changes_between_members_as_percent_of_their_mean_size": 63.6}, "one-shot HSE06 against r²SCAN+rVV10": {"on_each_member's_sign": {"agree": 2, "disagree": 0}, "on_each_pair's_order": {"agree": 1, "disagree": 0}, "mean_difference": 0.376, "mean_absolute_difference_as_percent_of_the_mean_size": 31.5, "mean_absolute_difference_in_changes_between_members_as_percent_of_their_mean_size": 11.8}, "HSE06 against r²SCAN+rVV10": {"on_each_member's_sign": {"agree": 2, "disagree": 0}, "on_each_pair's_order": {"agree": 1, "disagree": 0}, "mean_difference": 0.373, "mean_absolute_difference_as_percent_of_the_mean_size": 31.2, "mean_absolute_difference_in_changes_between_members_as_percent_of_their_mean_size": 11.5}}}, {"quantity": "the mean surface stress, in N/m", "methods_and_checks": ["Single points, in VASP unless another code is named, on r²SCAN+rVV10 structures that the learned potential PET-MAD searched, at 0 K with static nuclei. One-shot HSE06 is HSE06's energy and levels on r²SCAN+rVV10's orbitals, without self-consistency. It hasn't been checked against measurements. A search with twice the effort, from another seed, found a lower form, by over 0.02 J/m², in 3 of 34 films with an ending or moved ions that keep their phase. The largest gain was 0.09 J/m², or 8% of their mean surface energy. The records give the forms so found, but a film with no such start may have missed as much."], "members": [{"member": "n = 1", "note": "A film that we count as having left this phase is 0.07 J/m² lower in r²SCAN+rVV10. The bare film that its change counts from is only metastable, 0.04 J/m² over one that has left the phase, in r²SCAN+rVV10.", "r²SCAN+rVV10": -1.23}, {"member": "n = 2", "note": "The first empty level of the film lies so near the vacuum's that it may be a state of the vacuum. The bare film that its change counts from is only metastable, 0.04 J/m² over one that has left the phase, in r²SCAN+rVV10.", "r²SCAN+rVV10": -0.81}]}, {"quantity": "the vacuum's level beside the polarisation's negative face, over that beside its positive one, in eV", "methods_and_checks": ["Single points, in VASP unless another code is named, on r²SCAN+rVV10 structures that the learned potential PET-MAD searched, at 0 K with static nuclei. One-shot HSE06 is HSE06's energy and levels on r²SCAN+rVV10's orbitals, without self-consistency. It hasn't been checked against measurements. A search with twice the effort, from another seed, found a lower form, by over 0.02 J/m², in 3 of 34 films with an ending or moved ions that keep their phase. The largest gain was 0.09 J/m², or 8% of their mean surface energy. The records give the forms so found, but a film with no such start may have missed as much. With hydrogen on the faces, the levels depend on which of several nearly tied arrangements is lowest. In 33 of our first 94 watered films with several forms, those within 0.1 eV of each other differed by over 0.5 eV in the vacuum's step, and by up to 1.9 eV, or 30% of an ionisation energy."], "members": [{"member": "n = 1", "note": "A film that we count as having left this phase is 0.07 J/m² lower in r²SCAN+rVV10. The bare film that its change counts from is only metastable, 0.04 J/m² over one that has left the phase, in r²SCAN+rVV10.", "r²SCAN+rVV10": 0.23, "r²SCAN": 0.23, "PBEsol": 0.21, "LDA": 0.2}, {"member": "n = 2", "note": "The first empty level of the film lies so near the vacuum's that it may be a state of the vacuum. The bare film that its change counts from is only metastable, 0.04 J/m² over one that has left the phase, in r²SCAN+rVV10.", "r²SCAN+rVV10": 0.31, "r²SCAN": 0.32, "PBEsol": 0.29, "LDA": 0.28}], "agreement": {"margin": 0.05, "all methods": {"on_each_member's_sign": {"agree": 2, "disagree": 0}, "on_each_pair's_order": {"agree": 1, "disagree": 0}}, "r²SCAN against r²SCAN+rVV10": {"on_each_member's_sign": {"agree": 2, "disagree": 0}, "on_each_pair's_order": {"agree": 1, "disagree": 0}, "mean_difference": 0.005, "mean_absolute_difference_as_percent_of_the_mean_size": 1.9, "mean_absolute_difference_in_changes_between_members_as_percent_of_their_mean_size": 12.5}, "PBEsol against r²SCAN+rVV10": {"on_each_member's_sign": {"agree": 2, "disagree": 0}, "on_each_pair's_order": {"agree": 1, "disagree": 0}, "mean_difference": -0.02, "mean_absolute_difference_as_percent_of_the_mean_size": 7.4, "mean_absolute_difference_in_changes_between_members_as_percent_of_their_mean_size": 0.0}, "LDA against r²SCAN+rVV10": {"on_each_member's_sign": {"agree": 2, "disagree": 0}, "on_each_pair's_order": {"agree": 1, "disagree": 0}, "mean_difference": -0.03, "mean_absolute_difference_as_percent_of_the_mean_size": 11.1, "mean_absolute_difference_in_changes_between_members_as_percent_of_their_mean_size": 0.0}}}, {"quantity": "the polar shift in the film's middle, as a percentage of the crystal's", "methods_and_checks": ["Single points, in VASP unless another code is named, on r²SCAN+rVV10 structures that the learned potential PET-MAD searched, at 0 K with static nuclei. One-shot HSE06 is HSE06's energy and levels on r²SCAN+rVV10's orbitals, without self-consistency. It hasn't been checked against measurements. A search with twice the effort, from another seed, found a lower form, by over 0.02 J/m², in 3 of 34 films with an ending or moved ions that keep their phase. The largest gain was 0.09 J/m², or 8% of their mean surface energy. The records give the forms so found, but a film with no such start may have missed as much. With hydrogen on the faces, the levels depend on which of several nearly tied arrangements is lowest. In 33 of our first 94 watered films with several forms, those within 0.1 eV of each other differed by over 0.5 eV in the vacuum's step, and by up to 1.9 eV, or 30% of an ionisation energy."], "members": [{"member": "n = 1", "note": "A film that we count as having left this phase is 0.07 J/m² lower in r²SCAN+rVV10. The bare film that its change counts from is only metastable, 0.04 J/m² over one that has left the phase, in r²SCAN+rVV10.", "r²SCAN+rVV10": 97.0}, {"member": "n = 2", "note": "The first empty level of the film lies so near the vacuum's that it may be a state of the vacuum. The bare film that its change counts from is only metastable, 0.04 J/m² over one that has left the phase, in r²SCAN+rVV10.", "r²SCAN+rVV10": 87.0}]}]}